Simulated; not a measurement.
{"formula": "Cs3As5O9", "space_group": "P31m", "property": "Seebeck coefficient against doping and temperature", "of": {"carriers": "holes"}, "method": {"name": "Boltzmann equation at a constant relaxation time, on HSE06's bands with spin–orbit coupling, as our own script fitted them to its levels and r²SCAN's", "program": "The DFT code and BoltzTraP2 26.3.1", "known_error": "In our only tests with gaps over 1 eV in r²SCAN, on three oxides and TiCoSb, whose gaps reach 2.2 eV, it fell short of all 14 measured coefficients, typically by a third."}, "notes": ["BoltzTraP2 interpolated the bands from 106 k-points that symmetry leaves distinct, and misses further points near the edges by about 1 meV.", "Each mass is that of one parabolic band with as many holes and the same conductivity or Seebeck coefficient.", "The values without an axis are for grains of all orientations side by side.", "While one sign of carrier conducts, the coefficient depends on how the relaxation time changes with energy, and not on its length. The second set of values has scattering in proportion to the density of states, which in doped crystals missed measurements by more, nearly always falling short, and sometimes had the wrong sign.", "The highest power factor is sought among the dopings of 10¹⁷ to 10²¹ per cm³ that give the coefficient the carriers' own sign, and leave the Fermi level within 0.5 eV of the gap.", "Doping only moves the Fermi level in the static crystal's bands, which is crude at 10²¹ per cm³. Phonon drag and polarons are left out, and whether the crystal can be so doped or so heated isn't calculated.", "The remaining notes are on the crystal's structure and ground state.", "The gap in r²SCAN is typically 20 to 30% too narrow, by our tests."], "structure": {"cell": {"a": 8.586, "c": 6.039}, "sites": [["Cs", "3c", 0.3703, 0, 0], ["As", "2b", "1/3", "2/3", 0.473], ["As", "3c", 0.7385, 0, 0.5046], ["O", "3c", 0.6822, 0, 0.2386], ["O", "6d", 0.1839, 0.7123, 0.629]], "relaxed_in": "r²SCAN", "starting_structure": "a measured one from the Crystallography Open Database"}, "values": {"net_doping_per_cm3": [1e+18, 1e+19, 1e+20, 1e+21], "seebeck_coefficient_microvolt_per_K": {"300 K": [711, 513, 316, 128], "600 K": [763, 564, 366, 165], "900 K": [778, 580, 381, 177]}, "seebeck_coefficient_with_scattering_by_density_of_states_microvolt_per_K": {"300 K": [659, 461, 265, 92], "600 K": [744, 545, 348, 156], "900 K": [772, 574, 375, 176]}, "seebeck_coefficient_by_axis_microvolt_per_K": {"a": {"300 K": [715, 516, 319, 132], "600 K": [766, 567, 369, 168], "900 K": [781, 582, 383, 179]}, "c": {"300 K": [682, 484, 286, 92], "600 K": [732, 533, 334, 132], "900 K": [753, 555, 356, 151]}}, "conductivity_over_relaxation_time_1e18_per_ohm_m_s": {"300 K": [0.0072, 0.072, 0.71, 6.0], "600 K": [0.0047, 0.047, 0.46, 4.1], "900 K": [0.0034, 0.034, 0.34, 3.0]}, "conductivity_over_relaxation_time_by_axis_1e18_per_ohm_m_s": {"a": {"300 K": [0.0096, 0.096, 0.95, 8.1], "600 K": [0.0064, 0.064, 0.63, 5.6], "900 K": [0.0047, 0.047, 0.46, 4.2]}, "c": {"300 K": [0.0025, 0.024, 0.24, 1.7], "600 K": [0.0012, 0.012, 0.12, 0.96], "900 K": [0.00078, 0.0078, 0.077, 0.64]}}, "fermi_level_below_the_valence_band_top_eV": {"300 K": [-0.16, -0.1, -0.04, 0.04], "600 K": [-0.37, -0.25, -0.13, 0.0], "900 K": [-0.6, -0.42, -0.24, -0.05]}, "conductivity_mass_in_electron_masses": {"300 K": [3.9, 3.9, 4.0, 4.7], "600 K": [6.0, 6.0, 6.1, 6.9], "900 K": [8.3, 8.3, 8.4, 9.4]}, "seebeck_mass_in_electron_masses": {"300 K": [5.4, 5.4, 5.4, 4.9], "600 K": [4.0, 4.0, 4.0, 3.5], "900 K": [3.0, 3.0, 3.0, 2.6]}, "highest_power_factor_over_relaxation_time_1e10_W_per_m_K2_s": {"300 K": 11, "600 K": 12, "900 K": 9.6}, "doping_at_that_power_factor_per_cm3": {"300 K": 5e+20, "600 K": 7e+20, "900 K": 8e+20}, "seebeck_coefficient_at_that_power_factor_microvolt_per_K": {"300 K": 179, "600 K": 196, "900 K": 202}, "gap_of_these_bands_eV": 4.45}, "ground_state": {"method": "r²SCAN", "program": "dft", "energy_above_hull_meV_per_atom": 0, "magnetic_order": "none"}, "notes_on_the_results": {"notes": ["The bands are r²SCAN's, corrected by a fit to HSE06's own levels at 34 k-points. Near the edges the fit misses a point that is left out of it by about 1 meV, on average.", "The bands have a gap of 4.45 eV, against a gap of 3.67 eV in r²SCAN with spin–orbit coupling.", "Within 0.3 eV of their top, the valence bands have maxima at Γ (one valley, shared by 2 bands) and at a point near k = (0.67, −0.33, 0.33) (2 valleys, in one spin–orbit branch, 0.19 eV lower). Here k is in the reciprocal axes of the conventional cell. Valleys with a barrier of under 15 meV between them count as one. Where the coupling parts the spins, a valley that is named for a point may lie beside it."]}, "run_times": {"this_property": ["r²SCAN+SOC single point with band energies, 6 runs (17 atoms, 36 k-points): from 13 s (bands at 6 k-points) to 65 s (bands at 64 k-points) on 16 vCPUs (AMD EPYC), summing to 3.2 min.", "Gaussian-process model of a hybrid's correction to the bands, 3 runs: 1 s each on 4 vCPUs (Intel Xeon), summing to 3 s.", "HSE06+SOC single point with band energies, 3 runs (17 atoms, 12 k-points, light settings): from 3.2 min (bands at 9 k-points) to 3.7 min (bands at 12 k-points) on 32 vCPUs (AMD EPYC), summing to 10 min.", "BoltzTraP2, band interpolation and Boltzmann transport (17 atoms, 18 bands, 106 irreducible k-points): 4 s on 4 vCPUs (Intel Xeon).", "BoltzTraP2, band interpolation and search for valleys (17 atoms, 18 bands, 106 irreducible k-points): 2 s on 4 vCPUs (Intel Xeon).", "Together these used 6.4 vCPU-hours."]}}